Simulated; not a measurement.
{"formula": "MnSe", "space_group": "R-3m", "property": "relaxed structure and formation energy", "method": {"name": "r²SCAN", "program": "dft", "known_error": "On compounds other than oxides and halides in our tests, it missed measured formation enthalpies by 0.06 eV per atom and volumes by 1.6% on average. Its competing phases and elements may have used any of our builds. Put on one zero, their energies agreed within 0.13 meV per atom in nine of ten, but about one magnetic run in fifty ended in another state."}, "notes": ["A learned potential took the relaxation's first steps, and DFT finished it. No distortion of lower symmetry was looked for, except any that an order of spins or orbitals brings, so the crystal may be unstable against one.", "The hull is built from a list of measured and predicted phases of these elements, in the same method. Most of those were relaxed by a learned potential and then loosely by DFT, which in a few left the potential's cell as it was.", "In our tests the cohesive energies of 22 transition metals missed by 0.4 eV per atom on average, and a compound carries its elements' errors in proportion.", "A label such as Mn1 counts that element's sites, in the structure's order.", "The competing phase MnSe in space group F-43m has its ions in tetrahedra, and isn't the usual form, which is rock salt.", "Its gap is called direct or indirect in the zone of the magnetic cell, which is twice as large as the crystal's primitive cell and folds its bands.", "r²SCAN can choose the wrong magnetic order, or give one to a crystal that really has none."], "caution": "Some of these results are doubtful; see the notes after them.", "structure": {"cell": {"a": 3.82, "c": 28.192}, "sites": [["Mn", "3a", 0, 0, 0], ["Mn", "6c", 0, 0, 0.1112], ["Se", "3b", 0, 0, 0.5], ["Se", "6c", 0, 0, 0.2778]], "relaxed_in": "r²SCAN", "before_relaxation": {"source": "a calculated one from the Alexandria database", "space_group": "R-3m", "cell": {"a": 3.832, "c": 27.452}, "sites": [["Mn", "3a", 0, 0, 0], ["Mn", "6c", 0, 0, 0.1104], ["Se", "3b", 0, 0, 0.5], ["Se", "6c", 0, 0, 0.278]]}}, "values": {"formation_energy_eV_per_atom": -0.918, "energy_above_hull_meV_per_atom": 23, "cohesive_energy_eV_per_atom": 3.8, "band_gap_eV": 1.21, "gap_is_direct": false, "least_direct_gap_eV": 1.79, "density_g_per_cm3": 5.62, "volume_Å3_per_atom": 19.8, "magnetic_order": "antiferromagnetic", "kind_of_order_is_decided_in_this_method": true, "net_moment_μB_per_formula_unit": 0.0, "dimensions_of_bonding": 3, "is_polar": false, "nearest_neighbours_Å": {"Mn–Se": 2.7}, "neighbours": {"Mn1": "6 Se at 2.71 Å [MnSe₆ octahedron]", "Mn2": "6 Se (3 at 2.70 and 3 at 2.71 Å) [MnSe₆ octahedron]", "Se1": "6 Mn at 2.70 Å", "Se2": "6 Mn at 2.71 Å"}, "shortest_distances_of_other_pairs_Å": {"Mn–Mn": 3.14}, "lowest_mixture_of_other_formulas": [{"formula": "Mn5Se4", "space_group": "I4/m", "share_of_atoms": 0.562, "formation_energy_eV_per_atom": -0.689, "structure_is_by_analogy": true}, {"formula": "Mn3Se4", "space_group": "Fd-3m", "share_of_atoms": 0.438, "formation_energy_eV_per_atom": -0.798, "structure_is_by_analogy": true}], "energy_above_that_mixture_meV_per_atom": -181}, "measured": ["Measured on MnSe (NaCl type, Fm-3m): band gap 2.5 eV.", "Measured on MnSe (F-43m): band gap 3.4 eV (film).", "Measured on MnSe (Fm-3m): cohesive energy 680 kJ/mol (heats of formation).", "Measured on MnSe (α, Fm-3m): cohesive energy 3.615 eV per atom (298 K, mass spectrometry).", "Measured on MnSe (α, Fm-3m): cohesive energy 697.9 kJ/mol, or 3.617 eV per atom (0 K, mass spectrometry).", "Measured on MnSe (Fm-3m): density 5.45 g/cm³.", "Measured on MnSe (Fm-3m): density 5.59 g/cm³.", "Measured on MnSe (cubic, Fm-3m): density 5.59 g/cm³ (288 K).", "Measured on MnSe (Fm-3m): formation enthalpy -178 kJ/mol.", "Measured on MnSe (α, Fm-3m): formation enthalpy -174.2 kJ/mol (298.15 K, weighted average of high-temperature measurements, vapour pressure and emf).", "Measured on MnSe (Fm-3m): formation enthalpy -37 kcal/mol, or -0.802 eV/atom (298 K).", "Measured on MnSe (P63mc): volume 24.70 Å³/atom (diffraction)."], "notes_on_the_results": {"notes": ["Through its 6 Se, Mn1 shares faces with 2 Mn, edges with 6 Mn, and corners with 12 Mn (Mn–Se–Mn 132°). Through its 6 Se, Mn2 shares a face with 1 Mn, edges with 9 Mn, and corners with 9 Mn (Mn–Se–Mn 132 to 180°).", "The formation energy is relative to antiferromagnetic δ-Mn (lower in r²SCAN than its usual form) and trigonal Se.", "The crystal lies 23 meV per atom above another structure of this formula, a measured one (COD 1010117) in space group F-43m. That structure has a formation energy of −0.940 eV per atom and 24.9 Å³ per atom, and is listed with 2 atoms in its primitive cell. On its own mesh of k-points, that structure's gap is 2.2 eV in r²SCAN (a full calculation may find another magnetic order, and a gap that differs by about 1 eV).", "Another structure of this formula, a measured one (COD 1541251) in space group Fm-3m, lies 17 meV per atom above the crystal.", "Without a U, the gap in r²SCAN of a compound with moments on an open d shell can be several times too narrow."]}, "run_times": {"relaxation_and_ground_state": ["The learned potential PET-OMat, first guess at the structure, which DFT may not use (6 atoms): 7 s on 4 vCPUs (AMD EPYC).", "r²SCAN single point, 11 runs (spin-polarised): from 10 s (6 atoms, 100 k-points) to 40 s (6 atoms, 784 k-points) on 4 vCPUs (Intel Xeon), summing to 4.1 min.", "r²SCAN single point, 5 runs (12 atoms, 196 k-points, spin-polarised, light settings): 6 to 26 s each on 16 vCPUs, summing to 70 s.", "r²SCAN relaxation, 2 runs (spin-polarised): 7 s (12 atoms, 49 k-points, 5 steps) and 15 s (6 atoms, 432 k-points, 6 steps) on 16 vCPUs (Intel Xeon).", "r²SCAN single point with band energies, 2 runs (12 atoms, 196 k-points, spin-polarised): 13 s (bands at 19 k-points) and 14 s (bands at 39 k-points) on 16 vCPUs (Intel Xeon).", "Together these used 49 vCPU-minutes."]}}